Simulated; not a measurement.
{"formula": "Rb2Na2BaBi2", "space_group": "R-3m", "property": "refractive index and optical absorption", "method": {"name": "r²SCAN+rVV10 by independent particles, moved to HSE06's gap, without excitons, local fields, phonons or spin–orbit coupling", "program": "dft", "known_error": "In our test on PbTe, whose gap spin–orbit coupling nearly closes, this method falsely made it a solar cell of 28% efficiency."}, "notes": ["If p, d or f levels of Bi form a band edge, spin–orbit coupling mixes them, which can shrink the spread between polarisations.", "The onsets share the error of HSE06's gap. In our tests on 56 compounds of Tl, Pb or Bi, HSE06 without spin–orbit coupling missed the measured gap by 0.5 eV on average, and was usually too wide.", "The remaining notes are on the crystal's structure and ground state.", "The ground state's two gaps alone don't show whether spin–orbit coupling has inverted the bands.", "Without spin–orbit coupling, the gap in r²SCAN+rVV10 of a compound of Pb, Bi or Po can be far wider than the real one, as it is in PbTe and Bi₂Te₃.", "With spin–orbit coupling a gap in r²SCAN+rVV10 is usually too narrow, unless the bands are inverted, so it needn't be nearer the real one than the gap without."], "caution": "Some of these results are doubtful; see the notes after them.", "values": {"refractive_index_at_long_wavelengths": 3.02, "electronic_permittivity": 9.12, "refractive_index_at_589_nm": 3.85, "refractive_index_at_589_nm_by_polarisation": {"across c": 3.93, "along c": 3.68}, "birefringence_at_long_wavelengths": 0.072, "birefringence_at_589_nm": 0.258, "abbe_number": null, "onset_of_direct_absorption_at_1_per_μm_eV": 0.86, "onset_above_band_gap_eV": 0.2, "onset_of_direct_absorption_at_10_per_μm_eV": 1.63, "direct_absorption_at_589_nm_per_μm": 15, "efficiency_of_an_ideal_solar_cell_0.5_μm_thick_by_direct_absorption_percent": 18.7}, "structure": {"cell": {"a": 5.588, "c": 30.134}, "sites": [["Rb", "6c", 0, 0, 0.1336], ["Na", "6c", 0, 0, 0.3887], ["Ba", "3a", 0, 0, 0], ["Bi", "6c", 0, 0, 0.2668]], "relaxed_in": "r²SCAN+rVV10", "starting_structure": "a calculated one from the Alexandria database"}, "ground_state": {"method": "r²SCAN+rVV10", "program": "dft", "energy_above_hull_meV_per_atom": 24, "magnetic_order": "none"}, "notes_on_the_results": {"notes": ["Spin–orbit coupling takes much of HSE06's gap, so this spectrum, which lacks it, may be far from the real one.", "Every transition is moved up by 0.06 eV, which makes the least direct gap 0.77 eV, as in HSE06. The band gap in HSE06 is 0.66 eV, and without phonons nothing is absorbed between the two.", "The transition across r²SCAN+rVV10's least direct gap, at Γ, is allowed: its Kane energy 2|p|²/m is 4.59 eV, as a mean over polarisations (6.9 across c and 0.00 along c). That is summed over the 2 transitions within about 0.03 eV of the lowest. Another strong transition lies only 0.11 eV higher, and isn't counted.", "Some polarisation reaches 1 per μm at 0.82 eV, and at 0.91 eV all of them do, a spread of 0.09 eV. By axis, it is first reached at 0.82 eV across c and 0.91 eV along c.", "Up to 8 eV, the mean ε₂, smoothed by 0.1 eV, has peaks of 7.3 at 1.7 eV, 14 at 2.4 eV and 9.8 at 3.2 eV.", "Light of 589 nm lies above the direct gap, so the index there is the real part of a complex one, which we haven't tested and which can change fast with the wavelength. The mean index doesn't rise from 656 nm to 486, where it is 3.01 and 2.48, so it has no Abbe number.", "Sunlight (AM1.5G) offers 61.1 mA/cm² above the band gap of 0.66 eV, of which a film 500 nm thick on a mirror, with no reflection at its front, absorbs 53.0 by direct transitions. With only the radiative loss of a perfect absorber with that gap, a film's efficiency would be 18.7%.", "Spin–orbit coupling, which is left out, narrows the least direct gap by 0.54 eV, and may move the onsets by as much. A solar cell's efficiency could be far from this one.", "Spin–orbit coupling may invert these bands, which would make this spectrum's edge false."]}, "run_times": {"this_property": ["HSE06 single point with band energies (7 atoms, 64 k-points, bands at 2 k-points): 32 s on 16 vCPUs (Intel Xeon).", "r²SCAN+rVV10 single point with independent-particle optics (7 atoms, 196 k-points, 89 bands, k·p interpolation between the k-points): 51 s on 4 vCPUs (Intel Xeon).", "r²SCAN+rVV10 single point with independent-particle optics (7 atoms, 196 k-points, 1 k-point for the optics, 18 empty bands): 36 s on 4 vCPUs (Intel Xeon).", "Together these used 14 vCPU-minutes."]}}